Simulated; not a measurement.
{"formula": "LiSrP", "space_group": "P6_3/mmc", "property": "Bader charges", "method": {"name": "r²SCAN, with Bader's analysis of the density", "program": "our DFT code", "known_error": "In our tests on over 100 crystals, our DFT code's and VASP's mean charges of an element differed by 0.01 e in the median, and by about 0.3 e at most, in perchlorates, where our DFT code's match a calculation with all the electrons."}, "notes": ["A Bader charge is not an oxidation state: in a salt it's usually smaller, and in an alloy it also counts how the atoms share the space.", "Our own script averages the atoms' charges, and gives any maximum of the density on a bond between two like atoms of a non-metal or metalloid to those atoms.", "The remaining notes are on the crystal's structure and ground state.", "The gap in r²SCAN is typically 20 to 30% too narrow, by our tests."], "structure": {"cell": {"a": 4.373, "c": 8.047}, "sites": [["Li", "2c", "1/3", "2/3", 0.25], ["Sr", "2a", 0, 0, 0], ["P", "2d", "1/3", "2/3", 0.75]], "relaxed_in": "r²SCAN", "starting_structure": "a calculated one from the Materials Project"}, "values": {"mean_charges_e": {"Li": 0.85, "Sr": 1.41, "P": -2.26}, "mean_basin_volumes_Å3": {"Li": 3.8, "Sr": 20.0, "P": 42.8}}, "ground_state": {"method": "r²SCAN", "program": "our DFT code", "energy_above_hull_meV_per_atom": 0, "magnetic_order": "none"}, "run_times": {"this_property": ["Our DFT code, r²SCAN single point with Bader charges (6 atoms, 405 k-points): 6 s on 4 vCPUs (AMD EPYC)."]}}